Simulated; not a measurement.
{"formula": "GdNiZn", "space_group": "P-62m", "property": "magnetic ground state among collinear orders", "method": {"name": "r²SCAN", "program": "dft", "known_error": "On compounds whose moments are Gd's in our tests, it told rightly whether a magnet has a net moment or is an antiferromagnet in 74 of 88, and gave a net moment to 14 of the 68 antiferromagnets. Its competing phases and elements may have used one too. Put on one zero, their energies agreed within 0.13 meV per atom in nine of ten, but about one magnetic run in fifty ended in another state."}, "notes": ["The moments are spins alone, and a site's is that within a sphere whose radius is about 0.4 of its atom's shortest bond.", "A label such as Ni1 counts that element's sites, in the structure's order.", "r²SCAN can choose the wrong magnetic order in a metal."], "caution": "Some of these results are doubtful; see the notes after them.", "structure": {"cell": {"a": 7.026, "c": 3.762}, "sites": [["Gd", "3f", 0.4125, 0, 0], ["Ni", "1a", 0, 0, 0], ["Ni", "2d", "1/3", "2/3", 0.5], ["Zn", "3g", 0.7632, 0, 0.5]], "relaxed_in": "r²SCAN", "starting_structure": "a calculated one from the Open Quantum Materials Database"}, "values": {"magnetic_order": "antiferromagnetic", "kind_of_order_is_decided_in_this_method": false, "net_moment_μB_per_formula_unit": 0.0, "site_moments_μB": {"Gd": [7.08, -7.08], "Ni1": [0.11, -0.11]}, "list_of_orders": [{"order": "parallel spins", "energy_meV_per_magnetic_atom": 0}, {"order": "the ground state's order (spins opposed in 2/3 of the Gd–Gd pairs at 3.66 Å, all at 3.81 Å, 2/3 at 4.99 Å and 2/3 at 6.99 Å)", "energy_meV_per_magnetic_atom": 2.3}, {"order": "spins opposed in 2/3 of the Gd–Gd pairs at 3.66 Å, all at 3.81 Å, 2/3 at 4.99 Å and none at 6.99 Å", "energy_meV_per_magnetic_atom": 5.1}, {"order": "spins opposed in 1/3 of the Gd–Gd pairs at 3.66 Å, all at 3.81 Å, 2/3 at 4.99 Å and 2/3 at 6.99 Å", "energy_meV_per_magnetic_atom": 7.6}]}, "ground_state": {"method": "r²SCAN", "program": "dft", "energy_above_hull_meV_per_atom": 6}, "notes_on_the_results": {"notes": ["By their coarse meshes of k-points, the list's energies can be several meV off.", "The magnetic order is undecided, since the lowest states are too close to rank with confidence. One of them has a net moment of 7.4 μB per formula unit, and the values are for another. Spins are opposed in 2/3 of the Gd–Gd pairs at 3.67 Å and in all at 3.76 Å.", "This is the lowest state found from ten collinear starts. The list's distances and energies, per Gd, are from rougher runs with fewer k-points, on the structure relaxed from parallel spins. With the two compared states relaxed and with the full k-points, this state lies 2.9 meV per Gd below parallel spins. The list leaves out further states, from +8.0 up."]}}